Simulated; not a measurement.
{"formula": "InAl3P4", "space_group": "P-43m", "property": "point defect", "of": {"defect": "Ce on In's site"}, "method": {"name": "r²SCAN supercell at one k-point, searched from several starting structures in PBEsol, corrected for its size, and set against HSE06's band edges", "program": "VASP 6.6.1, with our DFT code for the band edges and the permittivity, and pydefect 0.10.1 for the correction", "known_error": "Levels of a 4f shell weren't checked against measurement, but in r²SCAN Eu's lay 1.1 and 2.9 eV nearer the valence band, in two crystals, than an empirical model of spectra puts them; formation energies were 0.5 eV off for Schottky and Frenkel pairs, nearly all in halides, and a like calculation of neutral oxygen vacancies was 0.8 eV off."}, "notes": ["Where Ce has a partly filled d or f shell, its levels are less sure, since r²SCAN misplaces such a shell. Spin–orbit coupling is left out, though it is strong in the f shell of Ce.", "The remaining notes are on the crystal's structure and ground state.", "The gap in r²SCAN is typically 20 to 30% too narrow, by our tests."], "caution": "Some of these results are doubtful; see the notes after them.", "values": {"host_band_gap_eV": 2.41, "stable_charges": [1, 0], "transition_levels": [{"charges": "+1/0", "above_valence_band_eV": 0.58, "below_conduction_band_eV": 1.83}], "formation_energy_with_fermi_level_at_valence_band_top_eV": {"+2": 2.27, "+1": 2.02, "0": 2.6, "-1": 5.36}, "formation_energy_with_fermi_level_in_mid_gap_eV": 2.6, "growth_for_these_energies": {"favours_the_defect": "most", "chemical_potentials_from_elements_at_0_K_eV": {"Ce": -3.44, "In": -0.66}, "in_equilibrium_with": ["the phases into which the crystal would decompose, in its place", "solid AlP from the Materials Project", "solid CeP from the Materials Project"]}, "unpaired_electrons": {"+1": 0, "0": 1}, "capture_of_a_carrier": {"charge_before": 1, "captures": "electron", "zero_phonon_line_eV": 1.83, "relaxation_energy_eV": 0.12, "mean_phonon_energy_meV": null, "huang_rhys_factor": null, "classical_barrier_to_nonradiative_capture_eV": null, "emission_peak_if_radiative_eV": 1.71, "emission_width_at_300_K_eV": 0.19}}, "structure": {"cell": {"a": 5.58}, "sites": [["In", "1a", 0, 0, 0], ["Al", "3c", 0, 0.5, 0.5], ["P", "4e", 0.261, 0.261, 0.261]], "relaxed_in": "r²SCAN", "starting_structure": "an ordered model of a disordered alloy, made by putting other elements into a structure from the Materials Project or the Crystallography Open Database and relaxing it with the learned potential PET-OMat"}, "ground_state": {"method": "r²SCAN", "program": "our DFT code", "energy_above_hull_meV_per_atom": 12, "magnetic_order": "none"}, "notes_on_the_results": {"notes": ["Charges from +2 to −3 were calculated, in a supercell of 48 atoms whose images lie 9.7 Å apart. There, at one mean-value k-point, away from Γ, VASP relaxed 19 defect structures with PBEsol, and then, with r²SCAN, the best at each charge that the defect held. A relaxation stops, often at its first step in the second functional, once it is predicted to gain under 4 meV more in the first or 8 meV in the second, and that gain is counted. One that runs out of steps may have up to 50 meV left. The size correction (after Kumagai and Oba) uses a static permittivity of 10.2.", "Aligned by the mean electrostatic potential, HSE06's valence-band top lies 0.30 eV below r²SCAN's, and its conduction-band bottom 0.05 eV above r²SCAN's, whose gap is 2.06 eV with the supercell's settings. Unless it is said below, a deep level stays put while those edges move, so its depth changes by that edge's shift.", "With r²SCAN, VASP also ran the states that are stable or nearly so in a larger supercell, of 96 atoms whose images lie 13.7 Å apart, but at a charge of +2, a carrier that was held in the first cell didn't stay localised there. So they all keep the first cell's energies, of which that state's is less sure than usual.", "No negative state was found to be stable in the gap (though the crossing (0/−1) lies only 0.35 eV inside the conduction band).", "At a charge of +1, it has 4 P at 2.68 to 2.71 Å, where In had 4 P at 2.52 Å. At a charge of 0, with one unpaired electron and 96% of the atoms' spin on one Ce, it has 4 P at 2.73 Å, where In had 4 P at 2.52 Å.", "These energies put the crystal 12 meV per atom above its competing phases of other formulas, which is within the functional's error, so it is taken as level with them, which narrows the chemical potentials' range or fixes them.", "At a charge of +1 the defect can capture an electron from the conduction-band bottom, which frees 1.83 eV. The atoms then move, by 0.8 amu^½ Å in mass-weighted distance, and give 0.12 eV to phonons, so the emission peaks at 1.71 eV. Of that relaxation, 0.05 eV is the correction for the cell's size, mostly for the ions' polarisation beyond it. The motion and its forces are only those within the cell. They relax too little within the cell for the phonons' energy to be told from noise, but by a classical estimate the band is 0.19 eV wide at half its height at 300 K. As it came, that energy is 46 meV, for a Huang–Rhys factor of 2.7, which is only for information. The two states' parabolas cross 6.0 eV up, which is the classical barrier to capture without light. Any error in HSE06's gap passes into these energies. This isn't the light of a transition within Ce's own d or f shells, which wasn't calculated. With so little relaxation the barrier can't be told from noise either. In our tests in GaN, this method's emission peaks were 0.15 to 0.9 eV too low.", "With the Fermi level at the valence-band top, the formation energy is 8.63 eV at a charge of −2 and 12.12 eV at −3. By these runs those charges are never stable, and in a larger cell the defect may not keep them.", "Only the nearest neighbours are listed, so longer bonds may be left out. HSE06 often makes so wide a gap too narrow, by a few tenths of an eV or, in the widest, by over 2 eV, so levels may lie further from one edge or both than is given, and one just inside the true gap may be missed. The edges' error also passes into the formation energies of charged states, and of those with a shallow or localised carrier."]}, "run_times": {"this_property": ["Our DFT code, r²SCAN single point (8 atoms, 54 k-points): 6 s on 4 vCPUs (AMD EPYC).", "Our DFT code, HSE06 single point (8 atoms, 54 k-points): 10 s on 16 vCPUs (AMD EPYC).", "Our DFT code, r²SCAN single point with band energies (8 atoms, 108 k-points, bands at 4 k-points): 5 s on 4 vCPUs (AMD EPYC).", "Our DFT code, r²SCAN DFPT Γ-point phonons, permittivity and Born charges with their ground state (8 atoms, 5×5×5 k-mesh, 5×5×5 k-mesh for the density and further k-points of its own for the field's response): 13 s on 16 vCPUs (AMD EPYC).", "pydefect, finite-size charge corrections, 25 runs: 2 to 3 s each on 4 vCPUs, summing to 53 s.", "Its runs, timed or not, include those on the perfect crystal, and any on an element, but not those behind its hull of competing phases."]}}